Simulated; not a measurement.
{"formula": "GdPdAl", "space_group": "Pnma", "property": "magnetic ground state among collinear orders", "method": {"name": "r²SCAN", "program": "dft", "known_error": "On compounds whose moments are Gd's in our tests, it told rightly whether a magnet has a net moment or is an antiferromagnet in 74 of 88, and gave a net moment to 14 of the 68 antiferromagnets. Its competing phases and elements may have used one too. Put on one zero, their energies agreed within 0.13 meV per atom in nine of ten, but about one magnetic run in fifty ended in another state."}, "notes": ["The moments are spins alone, and a site's is that within a sphere whose radius is about 0.4 of its atom's shortest bond.", "r²SCAN can choose the wrong magnetic order in a metal."], "caution": "Some of these results are doubtful; see the notes after them.", "values": {"magnetic_order": "antiferromagnetic", "kind_of_order_is_decided_in_this_method": true, "net_moment_μB_per_formula_unit": 0.0, "site_moments_μB": {"Gd": [7.11, -7.11]}, "list_of_orders": [{"order": "the ground state's order (spins opposed in half of the Gd–Gd pairs at 3.60 Å, all at 3.67 Å and all at 4.44 Å)", "energy_meV_per_magnetic_atom": -9.0}, {"order": "spins opposed in half of the Gd–Gd pairs at 3.60 Å, half at 3.67 Å and all at 4.44 Å", "energy_meV_per_magnetic_atom": -4.9}, {"order": "parallel spins", "energy_meV_per_magnetic_atom": 0}, {"order": "spins opposed in none of the Gd–Gd pairs at 3.60 Å, half at 3.67 Å and none at 4.44 Å", "energy_meV_per_magnetic_atom": 1.5}, {"order": "spins opposed in all of the Gd–Gd pairs at 3.60 Å, all at 3.67 Å and none at 4.44 Å", "energy_meV_per_magnetic_atom": 8.6}]}, "structure": {"cell": {"a": 7.002, "b": 4.456, "c": 7.753}, "sites": [["Gd", "4c", 0.0349, 0.25, 0.179], ["Pd", "4c", 0.2759, 0.25, 0.8827], ["Al", "4c", 0.1417, 0.25, 0.5635]], "relaxed_in": "r²SCAN", "starting_structure": "a calculated one from the Open Quantum Materials Database"}, "ground_state": {"method": "r²SCAN", "program": "dft", "energy_above_hull_meV_per_atom": 0}, "notes_on_the_results": {"notes": ["By their coarse meshes of k-points, the list's energies can be several meV off.", "Spins are opposed in half of the Gd–Gd pairs at 3.59 Å and in all at 3.67 Å. The spins form (210) layers 1.0 to 1.8 Å apart, two up and two down.", "This is the lowest state found from ten collinear starts. The list's distances and energies, per Gd, are from rougher runs with fewer k-points, on the structure relaxed from parallel spins. With the two compared states relaxed and with the full k-points, this state lies 9.0 meV per Gd below parallel spins. The list leaves out further states, from +2.1 up.", "In its magnetic order, a distortion strains the crystal by up to 0.3%, which is averaged out in the structure that is given."]}}